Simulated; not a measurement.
{"formula": "LiH2C5O4", "space_group": "P-1", "property": "vacancy", "of": {"defect": "O vacancy", "site": ["O", "2i", 0.2997, 0.5827, 0.3378], "charge": 0}, "method": {"name": "r²SCAN supercell, relaxed in a fixed cell", "program": "dft", "known_error": "In 25 pure metals the vacancy's energy was 0.3 eV from the measured one on average and up to 1.1 eV off, and O's in twelve oxides 0.8 eV and up to 1.9; no alloy or metallic compound was checked, and of magnetic compounds only two oxides, whose O vacancies were 0.3 and 0.9 eV too high."}, "notes": ["It is in a supercell of 96 atoms that repeats every 10.1 Å.", "In the compound the chemical potential of O is at most its element's, and wherever it is lower, the vacancy costs less by as much.", "Only the neutral defect was calculated, though in a crystal with a gap a charged one may cost less.", "An element's sites are numbered in the order in which the structure lists them.", "The remaining notes are on the crystal's structure and ground state.", "The gap in r²SCAN is typically 20 to 30% too narrow, by our tests."], "structure": {"cell": {"a": 5.067, "b": 7.146, "c": 7.271, "alpha": 83.01, "beta": 75.9, "gamma": 81.79}, "sites": [["Li", "2i", 0.2494, 0.0308, 0.387], ["H", "2i", 0.1775, 0.1654, 0.0439], ["H", "2i", 0.3523, 0.4382, 0.3339], ["C", "2i", 0.0985, 0.3135, 0.0262], ["C", "2i", 0.1472, 0.6208, 0.8538], ["C", "2i", 0.2501, 0.4278, 0.8815], ["C", "2i", 0.2762, 0.7684, 0.7056], ["C", "2i", 0.4934, 0.6768, 0.2317], ["O", "2i", 0.1217, 0.8976, 0.6405], ["O", "2i", 0.2997, 0.5827, 0.3378], ["O", "2i", 0.4643, 0.2412, 0.3427], ["O", "2i", 0.467, 0.8507, 0.2205]], "relaxed_in": "r²SCAN", "starting_structure": "a measured one from the Crystallography Open Database"}, "values": {"formation_energy_with_its_atom_put_in_its_element_eV": 2.95, "the_same_with_no_atom_moved_eV": 5.85, "element_as": "O₂ molecules", "change_of_net_moment_muB": 0.0}, "ground_state": {"method": "r²SCAN", "program": "dft", "energy_above_hull_meV_per_atom": 135, "magnetic_order": "none"}, "notes_on_the_results": {"notes": ["Of the sites that DFT relaxed, the cheapest is O2.", "Relaxing moves the nearest atom, H, by 0.38 Å inwards. That counts only the distance from the site, and the whole move is up to 1.07 Å. The distances that shorten by 0.4 Å or more, to under 3.6 Å, are 1 C–H from 1.94 to 1.10 Å, 1 H–O from 3.06 to 2.02 Å, 1 H–Li from 4.25 to 3.29 Å, 1 C–H from 3.72 to 2.92 Å, 1 H–O from 3.82 to 2.93 Å, 1 H–O from 4.06 to 3.19 Å and 2 more, which may include new bonds.", "The crystal's gap in r²SCAN is 3.33 eV, and the vacancy leaves 2.0 electrons in it, about 0.3 eV above the valence band. Its empty levels lie down to about 0.2 eV under the conduction band.", "A learned potential (PET-OMat) gave DFT its first guesses, and found no other low minimum by pushing the atoms around this vacancy. From the undistorted crystal, DFT reached the same energy. Also relaxed: O3, 0.86 eV higher (its largest move is H's 2.17 Å, its shortest new contact is C–H at 1.11 Å and its highest filled level lies about 0.4 eV above the valence band). Further sites were relaxed only with that potential, which puts O4 and O1 higher, though it can misrank them."]}, "run_times": {"this_property": ["The learned potential PET-OMat, relaxations of a supercell with a vacancy (95 atoms, 4 defect positions): 5.5 min on 16 vCPUs (AMD EPYC).", "r²SCAN relaxation in a fixed cell, 6 runs (8 k-points): from 22 s (96 atoms, 6 steps) to 97 s (95 atoms, 20 steps) on 16 vCPUs (AMD EPYC), summing to 5.6 min.", "r²SCAN single point, 14 runs: from 6 s (24 atoms, 108 k-points) to 30 s (95 atoms, 3×3×3 k-mesh) on 16 vCPUs (AMD EPYC), summing to 5.4 min.", "r²SCAN single point (24 atoms, 32 k-points): 9 s on 4 vCPUs (AMD EPYC).", "Together these used 4.4 vCPU-hours.", "Its runs, timed or not, include those on the perfect crystal, but not any shared ones behind its element's energy."]}}